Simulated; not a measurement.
{"property": "XPS core-level shifts at a defect", "host": "β-Ga₂O₃", "formula": "Ga2O3", "space_group": "C2/m", "defect": "Li on a site of Ga next to N on a site of O", "symbol": "Li_Ga–N_O(+3)", "charge": 3, "series": ["Core-level shifts of Li in β-Ga₂O₃"], "method": "Every value is calculated by DFT, and not measured, in the plane-wave PAW program VASP 6.6.1. The cell has 170 sites, on a lattice from r²SCAN in our DFT code, with one mean-value k-point, a cutoff of 410 eV, a finer grid for the density than usual and the PAW files Ga_d_GW, Li_GW, N and O. The start is the lowest state of this charge in an earlier search of many sites, shapes and spins, in r²SCAN and HSE06. Its relaxation is in the meta-GGA r²SCAN, as a closed shell. That state's bonds, charges and core levels are used to choose at most three atoms, within 5.5 Å of the defect. On that structure, r²SCAN, the screened hybrid HSE06 and the GGA PBEsol give each one's binding energy as the difference of two total energies (ΔSCF), without and with a whole core hole. Its electron leaves the cell, the valence electrons relax, and the atoms and the other core electrons are held. The hole has no spin, and there is no spin–orbit coupling. Such an energy holds a constant of the PAW file, so only its shift is given, from a reference in the same supercell. Our own code aligns each cell with the perfect one by its far atoms' core levels, and takes out the potential of a charged defect's images, as Kumagai and Oba's point charges (Phys. Rev. B 89, 195205) in the crystal's calculated static permittivity. Bader charges are from critic2, with the smooth valence density summed in the whole density's basins, so they can differ from all-electron ones. The warm-ups start from neutral atoms' density, which in a charged cell draws a harmless warning from VASP's mixer (BRMIX).", "definitions": "A positive shift is to a higher binding energy. It's that between two peaks of one sample, with one Fermi level, in the limit of few defects. A defect that moves the Fermi level also moves all the peaks together, which isn't counted. A charged defect's own potential is counted, with no screening by free carriers or by a nearby defect of the other sign. The initial-state part is from the Kohn–Sham core level in the ground state, and the screening part is the rest, which is negative where the electrons screen the hole better than at the reference. The final state is the one that an SCF with a closed shell reached, and there are no satellites, widths or intensities. Few atoms lie beside a dilute defect, so a shift doesn't show that its peak could be seen. A small v is a vacancy.", "lab_check": "This method missed its lab check, whose mark was a mean miss of 25%. On 36 shifts of a host's atom with one or two known bonds changed, r²SCAN's mean miss was 0.63 eV, or 56% of the measured shifts' mean size (59% in HSE06 and 52% in PBEsol). Of the 34 that were measured at 0.3 eV or more, it gave 33 the right sign and 1 almost no shift, but it gave the smaller shift of Si–H in silicon the wrong sign. All are lines of O, C, Si, Ge or As, so no metal's line was checked, and none was measured at a lone defect in a bulk crystal. They are of the same bond at a surface, at an interface or in a film, where its strain, screening and charge differ. Our shift was too large in 13 of the 14 where our defect was charged (mostly O–H), and too small in 15 of the 22 where it was neutral. On 6 shifts between two forms of a guest, mostly in heavily doped or implanted samples, r²SCAN's mean miss was 2.55 eV (89%), with every sign right. Most of that miss is from two shifts in SiO₂ between forms of opposite charge, which it made about 2.5 times too large.", "known_error": "In our tests in r²SCAN, a cell about twice as large moved 35 shifts at 16 charged defects by a mean 0.02 eV (1.5% of their mean size) and at most 0.08, and 12 shifts at 6 neutral ones by a mean 0.04 eV (6%) and at most 0.15, at a deep defect in silicon. A cutoff of 600 eV with harder PAW files for the light elements moved 20 shifts by a mean 0.01 eV (0.7%). Like atoms' core levels in the perfect cells differ by up to 0.04 eV, and mostly by under 0.01, so a shift of under 0.1 eV means little. Searching 61 defects again, with three times the random moves, found a lower state at 7 of their 183 stable charges (4%).", "lines": [{"line": "Li 1s", "atom": "Li1", "which": "the defect's own Li", "neighbours_in_r²SCAN": "4 O at 1.73 to 1.96 Å, 2 Ga at 2.35 to 2.57 Å and 1 N at 2.36 Å", "Bader_charge_in_r²SCAN_e": 0.83, "against": "the line of Li_Ga(-2) in the same crystal", "shift_eV": {"r²SCAN": 2.49, "HSE06": 2.5, "PBEsol": 2.39}, "agreement_between_methods": "The three methods agree on the sign. They span 0.11 eV, or 4% of their mean size.", "parts_in_r²SCAN_eV": {"initial_state": 2.85, "screening": -0.36}, "alignment_and_images_included_in_r²SCAN_eV": 1.46, "reference_sites_in_r²SCAN": [{"neighbours": "6 O at 1.98 to 2.26 Å", "Bader_charge_e": 0.87}]}, {"line": "N 1s", "atom": "N2", "which": "the defect's own N", "neighbours_in_r²SCAN": "2 O at 1.24 to 1.27 Å, 1 Ga at 2.20 Å and 1 Li at 2.36 Å", "Bader_charge_in_r²SCAN_e": 0.49, "against": "the line of N_O(-1) in the same crystal", "no_value": {"r²SCAN": "With the core hole, the far atoms feel about half of the usual charge or less, by a rough test of ours. So unless a filled defect level is only polarised, the valence band may have given the defect much of an electron, leaving a hole spread over the cell, whose energy this cell can't give."}}, {"line": "O 1s", "atom": "O3", "which": "the O whose bonds the defect changes most, or one of several such, which is on or near a site of its own, 1.2 Å from the nearest part of the defect", "neighbours_in_r²SCAN": "1 N at 1.24 Å", "Bader_charge_in_r²SCAN_e": -0.62, "against": "the line of O on the same kind of site in the perfect crystal", "no_value": {"r²SCAN": "With the core hole, the electrons didn't pass our tests of convergence."}}], "structure_in_r²SCAN": {"shape": "One Li lies between the sites, with 4 O at 1.73 to 1.96 Å, 2 Ga at 2.35 to 2.57 Å and 1 N at 2.36 Å. One N lies between the sites, with 2 O at 1.24 to 1.27 Å, 1 Ga at 2.20 Å and 1 Li at 2.36 Å. A 3-fold site of O is empty, 2.33 Å from the Li and 1.68 Å from the N. A 4-fold site of Ga is empty, 1.57 Å from the Li and 1.06 Å from the N. The two empty sites are 1.84 Å apart. Those two atoms are 2.36 Å apart. Of the host's other atoms, these have drawn apart: Ga–O from 1.94 to 2.82 Å. The empty site of O is of kind 2 of 3, which has 3 Ga at 1.84 to 1.94 Å in the perfect crystal. The empty site of Ga is of kind 1 of 2, which has 4 O at 1.84 to 1.87 Å in the perfect crystal.", "largest_force_eV_per_Å": 0.03, "triplet_above_the_closed_shell_at_this_structure_and_k_point_eV": 2.07, "nearest_and_most_shifted_atoms": {"columns": "atom, x, y and z (Å from the defect's middle), Bader charge (e), and initial-state shift (eV; Ga 2p, Li 1s, N 1s and O 1s) from its own site in the perfect crystal, or for one of the defect's own atoms from its reference", "rows": ["Li1 -0.780 0.971 0.715 +0.83 +2.85", "N2 0.941 -0.431 -0.081 +0.49 +9.17", "O3 1.415 0.188 -1.048 -0.62 +3.58", "O4 0.915 0.168 1.042 -0.67 +3.85", "O5 -0.641 2.055 -0.621 -1.32 -0.62", "O6 -1.336 1.929 2.312 -1.31 +1.41", "O7 -2.636 0.444 0.381 -1.31 +1.24", "Ga8 0.687 -2.619 -0.113 +1.88 +1.75", "Ga9 -2.731 -1.011 -0.848 +1.93 +1.27", "Ga10 -2.494 0.436 2.234 +1.90 +1.33", "O11 3.366 -1.034 0.346 -1.28 +0.93", "Ga12 -2.485 2.074 -0.862 +1.98 +0.52", "O13 -1.328 -1.003 2.351 -1.30 +1.20", "O14 -0.004 -1.063 -3.037 -1.29 +1.08", "O15 -2.703 -2.485 0.341 -1.29 +1.09", "O16 1.817 -2.575 -1.542 -1.29 +1.03", "Ga17 0.480 2.186 2.967 +1.95 +1.43", "Ga18 0.499 -1.143 2.896 +1.99 +1.31", "O19 0.336 0.508 4.047 -1.29 +1.36"]}, "references": {"Li_Ga(-2)": "One Li lies on a 6-fold site of Ga, with 6 O at 1.98 to 2.26 Å. The site of Ga that holds Li is of kind 2 of 2, which has 6 O at 1.94 to 2.07 Å in the perfect crystal.", "N_O(-1)": "One N lies on a 4-fold site of O, with 4 Ga at 1.85 to 1.97 Å. The site of O that holds N is of kind 1 of 3, which has 4 Ga at 1.87 to 2.07 Å in the perfect crystal."}, "primitive_cell_Å": ["0.0000 3.0398 0.0000", "-1.3888 0.0000 5.6410", "6.1283 -1.5199 0.0022"], "supercell_matrix": [[-2, -2, -1], [-4, 1, 0], [1, -1, -2]], "nearest_image_Å": 12.6}, "run_times": ["r²SCAN relaxation in VASP, with core levels and a triplet's single point, 3 runs (170 atoms): 1,278 to 2,879 s each on 16 vCPUs (AMD EPYC, Intel Xeon).", "r²SCAN relaxation of the perfect cell in VASP, with core levels (170 atoms): 1,010 s on 16 vCPUs (AMD EPYC).", "r²SCAN single point in VASP, and its Bader charges in critic2, 4 runs (170 atoms): 513 to 787 s each on 16 vCPUs (AMD EPYC, Intel Xeon).", "r²SCAN single points without a core hole and with each, in VASP, from a semilocal warm-up, 4 runs (170 atoms): 1,488 to 4,770 s each on 16 vCPUs (AMD EPYC, Intel Xeon).", "HSE06 single point without a core hole, in VASP, from a semilocal warm-up, 3 runs (170 atoms): 2,408 to 2,828 s each on 16 vCPUs (AMD EPYC).", "HSE06 single point with a core hole, in VASP, from a semilocal warm-up, 5 runs (170 atoms): 2,127 to 2,904 s each on 16 vCPUs (AMD EPYC, Intel Xeon).", "PBEsol single points without a core hole and with each, in VASP, from a semilocal warm-up, 3 runs (170 atoms): 421 to 3,916 s each on 16 vCPUs (AMD EPYC).", "PBEsol single point without a core hole, in VASP, from a semilocal warm-up (170 atoms): 371 s on 16 vCPUs (AMD EPYC)."]}